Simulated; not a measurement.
{"material": "amorphous Zn₅₆Ga₂₆Al₁₀In₈ oxide", "family": "amorphous oxide semiconductors", "design": {"base": "Zn", "second": "Al", "second_percent": 10, "third": "Ga", "third_percent": 26, "fourth": "In", "fourth_percent": 8}, "nominal_atomic_percent": {"Al": 4.5, "Ga": 11.71, "In": 3.6, "O": 54.95, "Zn": 25.23}, "method": "One cell of this glass, which learned potentials quenched from the melt and DFT then relaxed. One cell's values scatter about the glass's. Springs kept the hot anions from pairing. So fast a quench leaves more disorder than a real glass has, and the composition may really crystallise or unmix. VASP then calculated the cells in r²SCAN+rVV10 at one k-point, without spin. A cell counts as relaxed if no force is over 0.15 eV/Å. A learned potential proposes how the ions follow a strain or a field, and directions in which it slides are pinned. That can leave one cell's modulus a fifth too high. The moduli are Voigt's averages, an upper bound. Neighbours are counted within 1.32 times the cation's usual distance to its three nearest anions, and their means are over the cations. The mean bond length averages each kind of bond's median. The formation energy is from the elements' crystals and molecules, whose runs had their own cutoff and k-meshes, with no correction. The electrons' responses are plain r²SCAN's. The spectrum is of independent electrons on a finer mesh, with the empty bands raised by HSE06's shift. Tauc's line is fitted where α is 30,000 to 200,000 per cm, and no gap is given where it ends well below the cells' lowest transitions. The index is at 633 nm, from ε∞ in a finite field, with that spectrum's dispersion.", "check_against_measurements": {"summary": "Against measurements on dense films and bulk glasses of oxides and oxynitrides, this method's mean error, and its root-mean-square error in a change, were: density 1% low and 5% (45 cases); Young's modulus 18% low and 21% (29 cases); index 1% high and 3% (34 cases); dielectric constant κ 3% low and 37% (76 cases); Tauc gap 13% low and 23% (31 cases, and 1 with no value). Over amorphous materials of all sorts, they were 1% high and 2% for 50 bond lengths, and 1% high and 13% for 53 coordination numbers. No formation energy or thermal conductivity was compared.", "properties": {"density": {"bar": "met", "least_change_taken_as_resolved": "12%"}, "Young's modulus": {"bar": "missed, with an error in a change of 21% (23% among films), against a bar of 11% and 64% for predicting no change", "least_change_taken_as_resolved": "26%"}, "refractive index": {"bar": "missed, with an error in a change of 4.1% among films, against a bar of 3.5% and 19% for predicting no change", "least_change_taken_as_resolved": "7%"}, "dielectric constant κ": {"bar": "missed, with an error in a change of 37% (45% among films), against a bar of 15% and 90% for predicting no change", "least_change_taken_as_resolved": "57%"}, "mean bond length": {"bar": "missed, with an error in a change of 2.7% among films, against a bar of 2% and 22% for predicting no change", "least_change_taken_as_resolved": "4%"}, "mean coordination number": {"bar": "missed, with an error in a change of 13% (15% among films), against a bar of 10% and 69% for predicting no change", "least_change_taken_as_resolved": "17%"}}}, "atoms_in_the_cell": {"Al": 4, "Ga": 12, "In": 4, "O": 55, "Zn": 25}, "density_g_per_cm3": 5.276, "youngs_modulus_gpa": 93.864, "mean_coordination": 4.333, "mean_bond_length_angstrom": 1.961, "formation_energy_ev_per_atom": -1.859, "bulk_modulus_gpa": 87.404, "shear_modulus_gpa": 35.527, "failures": [], "structure_from_the_learned_potential": {"cubic_cell_side_angstrom": 10.827, "positions_angstrom": {"Al": [[0.418, 4.412, 2.955], [0.718, 6.848, 4.983], [4.824, 3.538, 1.092], [4.743, 3.735, 4.179]], "Ga": [[5.257, 0.921, 7.881], [6.959, 8.285, 3.306], [8.821, 8.225, 6.214], [8.973, 6.304, 3.863], [8.628, 0.59, 5.201], [7.713, 3.196, 10.715], [0.793, 9.182, 6.931], [4.771, 6.98, 0.819], [2.761, 1.458, 10.216], [10.421, 1.886, 10.187], [10.511, 5.061, 10.658], [0.726, 10.353, 1.015]], "In": [[8.137, 0.016, 8.618], [1.345, 7.207, 1.759], [8.008, 7.531, 0.678], [3.495, 3.316, 7.533]], "O": [[7.502, 0.974, 6.614], [1.017, 5.536, 9.504], [7.543, 7.43, 4.895], [4.015, 3.304, 2.626], [5.462, 2.69, 7.566], [4.422, 5.135, 0.432], [9.632, 4.55, 3.682], [6.571, 3.305, 1.367], [3.044, 7.354, 0.191], [2.356, 10.61, 0.128], [7.477, 4.467, 5.861], [7.719, 6.601, 2.506], [1.4, 5.443, 4.002], [6.051, 9.715, 4.216], [0.581, 10.413, 2.878], [5.904, 2.35, 4.387], [10.597, 7.38, 3.263], [5.306, 7.991, 2.288], [10.126, 8.513, 7.688], [6.007, 10.675, 9.104], [4.328, 2.2, 0.043], [8.286, 9.139, 2.151], [6.114, 0.31, 1.715], [1.315, 2.502, 10.238], [3.445, 0.22, 3.548], [10.146, 0.626, 0.712], [9.334, 9.712, 5.15], [0.545, 8.613, 0.284], [7.442, 9.097, 7.203], [4.591, 7.53, 5.923], [9.369, 6.474, 10.367], [8.527, 1.017, 3.301], [3.403, 1.239, 8.47], [0.98, 2.741, 3.02], [9.573, 3.472, 10.79], [9.733, 4.162, 7.4], [1.609, 6.102, 6.459], [1.183, 0.11, 6.62], [6.766, 6.396, 7.737], [8.332, 9.052, 9.935], [9.955, 1.085, 8.594], [4.672, 10.689, 6.465], [6.142, 7.198, 10.427], [1.318, 8.494, 5.319], [7.76, 1.339, 10.498], [2.735, 8.002, 3.056], [3.517, 3.222, 5.332], [9.838, 6.707, 5.582], [9.973, 1.906, 5.351], [0.632, 5.256, 1.418], [5.087, 5.422, 4.288], [1.47, 3.298, 7.089], [3.84, 5.317, 8.35], [2.37, 8.74, 8.052], [7.094, 4.245, 9.417]], "Zn": [[5.809, 9.035, 6.088], [4.086, 7.051, 4.027], [5.66, 5.462, 9.136], [5.037, 0.628, 4.722], [5.796, 0.853, 10.751], [1.961, 4.328, 5.439], [6.862, 1.909, 2.728], [8.239, 0.09, 1.286], [0.191, 1.768, 7.057], [2.915, 10.587, 7.245], [6.822, 2.756, 6.195], [6.977, 8.041, 8.775], [6.245, 6.074, 5.797], [10.446, 1.456, 3.35], [2.822, 5.524, 10.051], [2.092, 9.647, 3.968], [10.085, 8.127, 9.571], [9.894, 9.205, 3.363], [4.841, 9.947, 2.545], [3.191, 6.994, 7.147], [9.338, 3.831, 5.514], [0.544, 5.005, 7.726], [8.079, 4.921, 7.847], [2.709, 1.968, 3.183], [2.332, 8.845, 9.974]]}}, "structure_relaxed_by_dft": {"cubic_cell_side_angstrom": 10.724, "positions_angstrom": {"Al": [[0.394, 4.345, 2.898], [0.694, 6.749, 4.921], [4.819, 3.491, 1.072], [4.731, 3.685, 4.125]], "Ga": [[5.298, 0.873, 7.77], [6.901, 8.206, 3.276], [8.723, 8.095, 6.225], [8.824, 6.17, 3.888], [8.519, 0.554, 5.186], [7.626, 3.158, 10.53], [0.745, 9.13, 6.831], [4.67, 6.918, 0.869], [2.756, 1.447, 10.107], [10.363, 1.878, 10.063], [10.385, 5.019, 10.491], [0.714, 10.282, 1.046]], "In": [[8.146, 0.009, 8.465], [1.295, 7.13, 1.773], [7.891, 7.36, 0.679], [3.492, 3.259, 7.468]], "O": [[7.399, 1.001, 6.613], [1.006, 5.55, 9.382], [7.463, 7.365, 4.878], [3.991, 3.261, 2.585], [5.466, 2.676, 7.568], [4.387, 5.081, 0.438], [9.543, 4.443, 3.696], [6.555, 3.223, 1.336], [2.963, 7.268, 0.217], [2.355, 10.52, 0.165], [7.432, 4.525, 5.826], [7.59, 6.446, 2.502], [1.412, 5.378, 3.908], [6.059, 9.681, 4.162], [0.571, 10.336, 2.897], [5.939, 2.355, 4.317], [10.448, 7.268, 3.278], [5.234, 7.904, 2.327], [10.004, 8.497, 7.681], [5.871, 10.367, 8.989], [4.332, 2.18, 0.003], [8.242, 8.968, 2.121], [6.129, 0.215, 1.599], [1.343, 2.547, 10.148], [3.436, 0.216, 3.482], [10.01, 0.627, 0.687], [9.3, 9.595, 5.193], [0.512, 8.544, 0.321], [7.391, 9.071, 7.159], [4.519, 7.509, 5.882], [9.223, 6.415, 10.181], [8.45, 0.914, 3.325], [3.397, 1.205, 8.369], [0.962, 2.688, 2.955], [9.474, 3.421, 10.67], [9.612, 4.111, 7.462], [1.624, 6.008, 6.354], [1.26, 0.106, 6.381], [6.686, 6.508, 7.697], [8.238, 9.111, 9.994], [10.014, 0.972, 8.491], [4.647, 10.604, 6.347], [6.015, 7.219, 10.353], [1.307, 8.37, 5.271], [7.631, 1.327, 10.161], [2.691, 7.964, 3.015], [3.528, 3.111, 5.276], [9.743, 6.573, 5.608], [9.867, 1.881, 5.346], [0.569, 5.208, 1.376], [4.996, 5.38, 4.287], [1.479, 3.263, 7.009], [3.794, 5.273, 8.259], [2.322, 8.67, 7.988], [7.028, 4.349, 9.361]], "Zn": [[5.779, 8.973, 6.005], [3.994, 7.0, 4.014], [5.578, 5.508, 9.048], [5.019, 0.673, 4.634], [5.709, 0.778, 10.566], [1.985, 4.256, 5.342], [6.887, 1.798, 2.644], [8.134, 10.559, 0.937], [0.285, 1.715, 6.955], [2.928, 10.44, 7.177], [6.776, 2.813, 6.154], [6.663, 8.237, 8.777], [6.113, 6.063, 5.807], [10.314, 1.437, 3.344], [2.779, 5.435, 9.976], [2.077, 9.598, 4.003], [9.969, 8.118, 9.545], [9.788, 9.122, 3.37], [4.786, 9.856, 2.481], [3.14, 6.939, 7.112], [9.283, 3.78, 5.56], [0.543, 4.974, 7.615], [8.022, 5.052, 7.814], [2.678, 1.938, 3.129], [2.287, 8.763, 9.898]]}}, "run_times": ["melt and quench on the learned potential PET-MAD-S 1.6 (with VASP's single points, to correct its pressure), 6 runs (100 to 102 atoms): 2,246 to 3,717 s each on 16 vCPUs (AMD EPYC, Intel Xeon).", "r²SCAN+rVV10 relaxation in VASP, 6 runs (100 to 102 atoms): 715 to 2,881 s each on 16 vCPUs (AMD EPYC, Intel Xeon).", "r²SCAN response to a field in VASP, 4 runs (100 to 102 atoms): 1,491 to 2,045 s each on 16 vCPUs (AMD EPYC, Intel Xeon).", "r²SCAN+rVV10 force constants in VASP, 4 runs (100 to 102 atoms): 1,539 to 3,225 s each on 16 vCPUs (AMD EPYC, Intel Xeon).", "r²SCAN+rVV10 elastic constants in VASP, 6 runs (100 to 102 atoms): 2,167 to 4,191 s each on 16 vCPUs (AMD EPYC, Intel Xeon).", "HSE06 levels in VASP, 4 runs (100 to 102 atoms): 237 to 361 s each on 16 vCPUs (AMD EPYC, Intel Xeon).", "r²SCAN optical spectrum in VASP, 4 runs (100 to 102 atoms): 1,627 to 3,185 s each on 16 vCPUs (AMD EPYC, Intel Xeon)."]}